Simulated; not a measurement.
{"formula": "Cu(BF4)F", "space_group": "P4/n", "property": "effective masses", "method": {"name": "r²SCAN without spin–orbit coupling or phonons, as the bare bands' conductivity masses, averaged over each edge's carriers at 300 K", "program": "The DFT code and BoltzTraP2 26.3.1"}, "notes": ["A carrier's mass is the harmonic mean over directions.", "The distance to the next band is the least at one k-point, among the states within 0.1 eV of the edge.", "Spin–orbit coupling splits a degenerate valence top, and can make the holes' density-of-states mass lighter.", "The moments are held in their order, which a real crystal may have lost at 300 K. Another order, even of nearly the same energy, can halve or double a heavy mass.", "Values are capped at 50 mₑ. A heavier mass is only rough, and the interpolation's noise can make it far too light.", "The remaining notes are on the crystal's structure and ground state.", "r²SCAN can choose the wrong magnetic order, or give one to a crystal that really has none."], "caution": "Some of these results are doubtful; see the notes after them.", "structure": {"origin_choice": 2, "cell": {"a": 6.355, "c": 3.735}, "sites": [["Cu", "2c", 0.25, 0.25, 0.1991], ["B", "2a", 0.25, 0.75, 0], ["F", "2c", 0.25, 0.25, 0.6996], ["F", "8g", 0.078, 0.69, 0.7883]], "relaxed_in": "r²SCAN", "starting_structure": "a guess, made by putting other elements into another crystal's structure, and relaxing or resizing it with learned potentials"}, "values": {"electron_mass_mₑ": 11, "electron_masses_by_direction_mₑ": {"in the ab plane": 9.4, "along c": 14}, "electron_density_of_states_mass_mₑ": 9.9, "effective_density_of_conduction_states_at_300_K_per_cm3": 7.8e+20, "distance_to_the_next_conduction_band_of_its_spin_eV": 0.0, "hole_mass_mₑ": 7.2, "hole_masses_by_direction_mₑ": {"in the ab plane": 4.8, "along c": "over 50"}, "hole_density_of_states_mass_mₑ": 13, "effective_density_of_valence_states_at_300_K_per_cm3": 1.2e+21, "distance_to_the_next_valence_band_of_its_spin_eV": 0.0}, "ground_state": {"method": "r²SCAN", "program": "dft", "energy_above_hull_meV_per_atom": 13, "magnetic_order": "antiferromagnetic"}, "notes_on_the_results": {"notes": ["Holes: 4.80 mₑ in the ab plane and over 3600 along c, with a harmonic mean of 7.20. Their density-of-states mass, with all bands and valleys, is 13.1 mₑ. Two bands of one spin meet at the edge, to within 5 meV.", "The gap of these bands, 1.33 eV, is well under HSE06's, 4.83, but HSE06 can overstate the gaps of such compounds, so either may be the nearer.", "The magnetic cell is twice as large as the crystal's primitive cell. That folds the bands, so the next band can be the same one, brought from another wavevector.", "The remaining notes are on the crystal's structure and ground state.", "The crystal lies 13 meV per atom above another structure of this formula, one from Alexandria in space group C2/c.", "Without a U, the gap in r²SCAN of a compound with moments on an open d shell can be several times too narrow."], "on_the_method": {"known_error": "We have no test on magnets or on bands as narrow as its electrons' and holes', whose masses depend strongly on the functional, and whose real carriers often hop as small polarons."}}, "run_times": {"this_property": ["r²SCAN single point with band energies, 5 runs (28 atoms, 144 k-points, spin-polarised): from 11 s (bands at 1 k-point) to 49 s (bands at 186 k-points) on 16 vCPUs (AMD EPYC), summing to 2.9 min.", "BoltzTraP2, band interpolation and Boltzmann transport (28 atoms, 8 bands, 181 irreducible k-points): 6 s on 4 vCPUs (Intel Xeon).", "Together these used 46 vCPU-minutes."]}}